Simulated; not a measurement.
{"series": "Loss of X from SnF2X2 as a radical, in the gas", "what_changes": "the ligand X", "about": "These values are gathered from the members' own records, and the series may have further members that aren't given here. A pair of members is compared in the methods that have both. The methods disagree on it if two put it in opposite orders, each by more than any stated margin, and it's otherwise too close to tell if one is within that margin. Signs are counted likewise. A percentage is null where the mean size is within the margin. Agreement between methods doesn't show that they're right.", "quantities": [{"quantity": "the reaction's enthalpy at 298 K, in kJ/mol", "methods_and_checks": ["Single points, in Gaussian bases, on PBE0-D3(BJ) structures, with shared vibrational and spin–orbit terms. CCSD(T) is in a triple-zeta basis, with MP2's correction to quadruple zeta. A member may never have been made. The check that follows covers only the members that are marked as within it. On 36 measured main-group bond enthalpies (nearly all to H, halogens or alkyls, and none of them to Ga or In), ωB97M-V is off by a mean of 10 kJ/mol (3.1%), and passes the marks that were set beforehand."], "members": [{"member": "SnH2F2 (X = H)", "note": "It's within the check.", "ωB97M-V": 305.2, "PBE0-D3(BJ)": 292.8, "r²SCAN-D4": 290.7, "ωB97M(2)": 307.4, "CCSD(T)": 311.4}, {"member": "SnMe2F2 (X = Me)", "note": "It's within the check.", "ωB97M-V": 290.3, "PBE0-D3(BJ)": 280.5, "r²SCAN-D4": 260.0, "ωB97M(2)": 295.0, "CCSD(T)": 293.3}, {"member": "SnF2Cl2 (X = Cl)", "note": "It's within the check.", "ωB97M-V": 350.0, "PBE0-D3(BJ)": 343.8, "r²SCAN-D4": 343.0, "ωB97M(2)": 352.2, "CCSD(T)": 349.6}, {"member": "SnF2(OH)2 (X = OH, hydroxo)", "ωB97M-V": 360.2, "PBE0-D3(BJ)": 347.5, "r²SCAN-D4": 344.8, "ωB97M(2)": 368.9, "CCSD(T)": 370.5}], "agreement": {"margin": 4.0, "all methods": {"on_each_member's_sign": {"agree": 4, "disagree": 0}, "on_each_pair's_order": {"agree": 5, "disagree": 0, "too_close_to_tell": 1}}, "PBE0-D3(BJ) against ωB97M-V": {"on_each_member's_sign": {"agree": 4, "disagree": 0}, "on_each_pair's_order": {"agree": 5, "disagree": 0, "too_close_to_tell": 1}, "mean_difference": -10.3, "mean_absolute_difference_as_percent_of_the_mean_size": 3.1, "mean_absolute_difference_in_changes_between_members_as_percent_of_their_mean_size": 8.7}, "r²SCAN-D4 against ωB97M-V": {"on_each_member's_sign": {"agree": 4, "disagree": 0}, "on_each_pair's_order": {"agree": 5, "disagree": 0, "too_close_to_tell": 1}, "mean_difference": -16.8, "mean_absolute_difference_as_percent_of_the_mean_size": 5.1, "mean_absolute_difference_in_changes_between_members_as_percent_of_their_mean_size": 27.8}, "ωB97M(2) against ωB97M-V": {"on_each_member's_sign": {"agree": 4, "disagree": 0}, "on_each_pair's_order": {"agree": 6, "disagree": 0}, "mean_difference": 4.45, "mean_absolute_difference_as_percent_of_the_mean_size": 1.4, "mean_absolute_difference_in_changes_between_members_as_percent_of_their_mean_size": 8.6}, "CCSD(T) against ωB97M-V": {"on_each_member's_sign": {"agree": 4, "disagree": 0}, "on_each_pair's_order": {"agree": 6, "disagree": 0}, "mean_difference": 4.78, "mean_absolute_difference_as_percent_of_the_mean_size": 1.5, "mean_absolute_difference_in_changes_between_members_as_percent_of_their_mean_size": 13.9}}}, {"quantity": "the length of the bond that breaks, in Å", "methods_and_checks": ["Relaxed in PBE0-D3(BJ), in the DFT code. On 33 measured gas-phase bond lengths, PBE0-D3(BJ) is off by a mean of 0.009 Å (0.5%), and passes the marks that were set beforehand."], "members": [{"member": "SnH2F2 (X = H)", "PBE0-D3(BJ)": 1.695}, {"member": "SnMe2F2 (X = Me)", "PBE0-D3(BJ)": 2.116}, {"member": "SnF2Cl2 (X = Cl)", "PBE0-D3(BJ)": 2.273}, {"member": "SnF2(OH)2 (X = OH, hydroxo)", "PBE0-D3(BJ)": 1.924}]}]}